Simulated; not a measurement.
{"what": "The least recoil energy that knocks TiH off a surface, as in sputtering and in the ion step of plasma atomic layer etching", "surface": "bare TiN(100), then modified (added H: 1 in the cell, or 1.4 per nm²)", "kick": "It's given to the group TiH, led by its Ti, along the outward normal.", "series": "Other records change the material, its ending, the modifier, its coverage, the kicked atoms or the angle.", "method": "Born–Oppenheimer molecular dynamics in plane-wave PAW DFT, with r²SCAN in VASP, a cutoff of 400 eV and no dipole correction. It has a shifted 2×2 mesh, Gaussian smearing of 0.2 eV, whose free energy it follows, and the PAW files H, N and Ti_pv.", "search": "The kicked atoms are given one common velocity, and the rest start still, at 0 K. Velocity Verlet moves them on VASP's forces, with no thermostat and a time step that keeps each move under about 0.1 Å. As bonds stretch, the electrons are solved again from spin-polarised starts, and a lower state is taken. A trial near the threshold then goes back to about where that state became the lower. The energy that it still gains is added to the outward motion of the kicked atoms and their ligands. A trial ends once the leading atom has turned back, or has come clear, with whatever it carries, by 2.5 Å more than the covalent radii's sum and at least 4 Å, or by 0.8 Å less once it's over the whole slab and pulled by under 0.2 eV/Å. One that does neither in 1.6 ps or 700 steps, or that nears the slab's next image, counts as not leaving. One that is clear counts as leaving if it has energy to spare. That is its kinetic energy along the normal, less the binding that remains and the numerical drift of the total energy, of which a hot molecule, or one with atoms that weren't kicked, is charged only its rise's share. The binding comes from the slab and the fragment calculated apart, each neutral and as it stands. Kicks are tried until one that takes it off and one that doesn't lie within 6%. That assumes that a stronger kick never does less, which can fail where the atom runs into others or can take them with it. Where that seemed likely, a weaker kick was tried too.", "limits": "This is one site and one direction, and counts only the first flight. What leaves is taken to be neutral, and the electrons stay in their lowest state that was found. Their total spin is free to change, which a real flight may be too quick for, and would then cost more. There are no vibrations, which would spread the threshold, and no spin–orbit coupling, which would lower it for a heavy open-shell atom. It isn't the ion energy at which sputtering begins, since an ion passes on only part of its energy, and that has to be turned outwards.", "check_against_measurements": "Three thresholds in r²SCAN were checked against electron-beam damage. A threshold's largest part is the energy to free an atom, which was checked by 24 elements' cohesive energies, without zero-point or spin–orbit terms. In r²SCAN those are a mean of 0.36 eV (6%) off, and the differences between elements 0.51 eV (25%), of which 94% have the right sign. The three thresholds meet the marks that were set beforehand, and those differences miss theirs, of 20%. Neither check has a surface of this sort, so it's unchecked.", "slab": "Ti₃₂HN₃₂, over 71 Å². The slab was cut from the bulk crystal, with 4 atomic layers. The lowest 2 are held at the bulk's places. The modified layer is the lowest, in r²SCAN+rVV10 in our DFT code, of those that learned potentials proposed after 6,258 trial structures. A plasma leaves a layer that is less ordered, and often thicker. Its lattice is r²SCAN+rVV10's, from our DFT code. Its free atoms were relaxed in r²SCAN in VASP, to a largest force of 0.03 eV/Å.", "threshold_in_r²SCAN": {"eV": 8.72, "between_eV": [8.483, 8.95], "found": "as the middle of those two kicks, to within 2.7%", "the_Ti_leaves_just_above_it_as": "TiH", "ratio_to_the_frozen_removal_energy": 1.02}, "the_kicked_atoms": {"about": "In r²SCAN, before the kick. Bonds are judged by distance, up to 1.25 times the covalent radii's sum, but none is counted between a compound's cations, and only one for an H on a non-metal. Bader's charges scatter by about 0.1 e between like atoms.", "kicked_mass_Da": 48.9, "depth_of_the_Ti_under_the_highest_atom_Å": 1.75, "bonds_to_the_rest_Å": {"Ti–N": [2.12, 2.12, 2.12, 2.12, 2.28]}, "bonds_within_the_group_Å": {"Ti–H": [1.75]}, "Bader_charges_e": {"the_kicked_Ti": 1.84, "the_whole_group": 1.32, "mean_of_the_atoms_that_hold_it": {"N": -1.71}}}, "frozen_removal_energy": {"about": "The energy to take the kicked atoms far away with every atom frozen, theirs and the slab's, as single points on the r²SCAN structure. The slab and the free atoms are each neutral, and each the lowest that a few starting spins led to. The other methods start from r²SCAN's electronic states, and only rVV10 has long-range dispersion. Nothing relaxes, so it's more than a desorption energy.", "eV": {"r²SCAN": 8.53, "r²SCAN+rVV10": 8.85, "PBEsol": 9.69, "RPBE": 7.83}, "the_methods": "agree that it costs energy", "spread_eV": 1.86, "spread_%_of_r²SCAN's": 21.8, "moments_in_r²SCAN_μB": {"free TiH": 3, "the slab that is left": 0.0}}, "trials_in_r²SCAN": [{"kick_eV": 8.483, "outcome": "the Ti turned back", "after_fs": 297, "steps_calculated": 246, "highest_rise_of_the_group's_centre_Å": 3.72, "gained_by_changes_of_spin_state_eV": 0.05, "drift_of_the_total_energy_%_of_the_kick": -0.1}, {"kick_eV": 8.95, "outcome": "TiH leaves", "after_fs": 166, "steps_calculated": 143, "highest_rise_of_the_group's_centre_Å": 4.11, "kinetic_energy_along_the_normal_eV": 0.33, "binding_that_remains_eV": 0.22, "spare_eV": 0.08, "gained_by_changes_of_spin_state_eV": 0.08, "drift_of_the_total_energy_%_of_the_kick": 0.3}, {"kick_eV": 9.442, "outcome": "TiH leaves", "after_fs": 139, "steps_calculated": 95, "highest_rise_of_the_group's_centre_Å": 4.19, "kinetic_energy_along_the_normal_eV": 0.79, "binding_that_remains_eV": 0.21, "spare_eV": 0.58, "gained_by_changes_of_spin_state_eV": 0.01, "drift_of_the_total_energy_%_of_the_kick": 0.0}, {"kick_eV": 12.24, "outcome": "TiH leaves", "after_fs": 89, "steps_calculated": 77, "highest_rise_of_the_group's_centre_Å": 4.22, "kinetic_energy_along_the_normal_eV": 3.54, "binding_that_remains_eV": 0.21, "spare_eV": 3.3, "gained_by_changes_of_spin_state_eV": 0.08, "drift_of_the_total_energy_%_of_the_kick": 0.3}], "the_slowest_flight_that_left": {"about": "In r²SCAN, after the kick of 8.95 eV. The rise, the kinetic energy and the pull are along the normal, for the centre of mass of the kicked atoms with any ligands that hung on them, less any that have broken away. Their moment is that within the PAW spheres, which hold only part of it.", "columns": ["fs", "rise_Å", "kinetic_energy_eV", "the_cell's_potential_energy_eV", "pull_back_eV_per_Å", "moment_μB"], "rows": [[8.8, 0.51, 8.13, 0.79, 2.9, 0.0], [19.3, 1.07, 6.03, 2.71, 4.37, 0.76], [29.8, 1.53, 3.96, 4.72, 4.06, 1.27], [43.3, 2.0, 2.3, 5.97, 3.04, 1.59], [62.8, 2.51, 1.31, 7.14, 1.19, 1.97], [88.3, 3.02, 0.82, 7.81, 0.83, 2.04], [119.8, 3.52, 0.51, 7.78, 0.43, 2.06], [157.3, 4.0, 0.35, 8.12, 0.26, 2.07]], "hardest_pull_eV_per_Å": 4.8, "at_a_rise_of_Å": 1.41, "as_TiH_comes_clear": {"angle_from_the_normal_deg": 9, "kinetic_energy_of_its_sideways_motion_eV": 0.01, "kinetic_energy_of_its_rotation_and_vibration_eV": 0.01, "kinetic_energy_of_the_slab_eV": 0.63, "largest_move_of_an_atom_of_the_slab_Å": 0.15}}, "tests_of_the_method": {"The frozen removal energy in r²SCAN on a shifted 4×4 mesh": {"eV": 8.51, "difference_eV": -0.01, "difference_%": -0.1}}, "structure": {"about": "In Å, with atoms counted from 0.", "cell": [[8.449, 0.0, 0.0], [0.0, 8.449, 0.0], [0.0, 0.0, 22.2]], "symbols": ["Ti", "Ti", "Ti", "Ti", "Ti", "Ti", "Ti", "Ti", "N", "N", "N", "N", "N", "N", "N", "N", "Ti", "Ti", "Ti", "Ti", "Ti", "Ti", "Ti", "Ti", "N", "N", "N", "N", "N", "N", "N", "N", "Ti", "Ti", "Ti", "Ti", "Ti", "Ti", "Ti", "Ti", "N", "N", "N", "N", "N", "N", "N", "N", "Ti", "Ti", "Ti", "Ti", "Ti", "Ti", "Ti", "Ti", "N", "N", "N", "N", "N", "N", "N", "N", "H"], "positions": [[2.112, 4.224, 2.0], [4.224, 6.336, 2.0], [2.112, 0.0, 2.0], [4.224, 2.112, 2.0], [6.336, 4.224, 2.0], [0.0, 6.336, 2.0], [6.336, 0.0, 2.0], [0.0, 2.112, 2.0], [4.224, 4.224, 2.0], [6.336, 6.336, 2.0], [4.224, 0.0, 2.0], [6.336, 2.112, 2.0], [0.0, 4.224, 2.0], [2.112, 6.336, 2.0], [0.0, 0.0, 2.0], [2.112, 2.112, 2.0], [4.224, 4.224, 4.112], [6.336, 6.336, 4.112], [4.224, 0.0, 4.112], [6.336, 2.112, 4.112], [0.0, 4.224, 4.112], [2.112, 6.336, 4.112], [0.0, 0.0, 4.112], [2.112, 2.112, 4.112], [6.336, 4.224, 4.112], [0.0, 6.336, 4.112], [6.336, 0.0, 4.112], [0.0, 2.112, 4.112], [2.112, 4.224, 4.112], [4.224, 6.336, 4.112], [2.112, 0.0, 4.112], [4.224, 2.112, 4.112], [6.373, 4.224, 6.291], [0.0, 6.3, 6.29], [6.337, 0.0, 6.3], [0.0, 2.148, 6.29], [2.076, 4.224, 6.29], [4.224, 6.336, 6.3], [2.111, 0.0, 6.3], [4.224, 2.113, 6.3], [0.0, 4.224, 6.26], [2.113, 6.338, 6.27], [0.0, 0.0, 6.273], [2.113, 2.111, 6.27], [4.224, 4.224, 6.273], [6.335, 6.338, 6.27], [4.224, 0.0, 6.273], [6.335, 2.111, 6.27], [0.0, 4.224, 8.537], [2.111, 6.336, 8.318], [0.0, 0.0, 8.302], [2.111, 2.113, 8.318], [4.224, 4.224, 8.302], [6.337, 6.336, 8.319], [4.224, 0.0, 8.318], [6.337, 2.113, 8.319], [2.122, 4.224, 8.431], [4.224, 6.332, 8.463], [2.108, 0.0, 8.463], [4.224, 2.117, 8.463], [6.327, 4.224, 8.432], [0.0, 6.346, 8.431], [6.341, 0.0, 8.463], [0.0, 2.102, 8.431], [0.002, 4.224, 10.289]], "held_atoms": [0, 1, 2, 3, 4, 5, 6, 7, 8, 9, 10, 11, 12, 13, 14, 15, 16, 17, 18, 19, 20, 21, 22, 23, 24, 25, 26, 27, 28, 29, 30, 31], "kicked_atoms": [48, 64], "direction_of_the_kick": [0, 0, 1], "moves_of_over_0.2_Å_by_the_end_of_the_trial_at_8.95_eV": {"Ti 48": [-0.13, 0.07, 4.11], "H 64": [0.13, -0.13, 4.09]}}, "run_times": ["r²SCAN relaxation in VASP (65 atoms): 1,081 s on 32 vCPUs (Intel Xeon).", "single point in VASP (r²SCAN), 7 runs (63 to 65 atoms): 156 to 1,948 s each on 32 vCPUs (AMD EPYC, Intel Xeon).", "single points of a free atom or molecule in VASP, in several spin states (r²SCAN), 4 runs (2 atoms): 188 to 626 s each on 16 vCPUs (AMD EPYC).", "a leg of a r²SCAN trajectory in VASP, 13 runs (65 atoms): 1,489 to 10,811 s each on 32 vCPUs (AMD EPYC, Intel Xeon).", "single points in VASP (r²SCAN, r²SCAN+rVV10, PBEsol, RPBE), 2 runs (63 to 65 atoms): 230 to 286 s each on 32 vCPUs (AMD EPYC, Intel Xeon).", "single points of a free atom or molecule in VASP, in several spin states (r²SCAN, r²SCAN+rVV10, PBEsol, RPBE) (2 atoms): 235 s on 16 vCPUs (AMD EPYC).", "r²SCAN single point in VASP, with Bader's charges by critic2 (65 atoms): 134 s on 32 vCPUs (AMD EPYC)."]}